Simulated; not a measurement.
{"defect": "a vacancy of O", "place": "8.7 Å from the electrode's outer plane at interface 2, in the amorphous Al₂O₃", "stack": "amorphous Al₂O₃ between TiN(001) electrodes", "series": ["A vacancy of O, in a stack of amorphous Al₂O₃ between TiN(001) electrodes, by its depth", "A vacancy of O in the middle of the oxide, for amorphous Al₂O₃ between electrodes, by the electrode"], "model": "The clean cell has 300 atoms and an area of 116 Å², with sides of 10.8 and 10.8 Å. It repeats the electrode and the oxide with no vacuum, so it's a shorted capacitor with two interfaces, whose outer planes of metal are 17.5 Å apart. The electrode is 5 atomic planes of rock-salt TiN(001). It has r²SCAN's lattice. The oxide has its exact formula, with no further oxygen for the electrode. So thin a glass lies partly in layers along the electrodes. In r²SCAN this glass's bands lie about 0.6 eV lower in its middle than near its faces, which a charged defect feels, and which the given edges average out. The learned potential PET-MAD melted the oxide and cooled it over 19 ps to its bulk's density, with springs that kept the electrode whole and the layers from mixing. r²SCAN took one of 3 such stacks, in which less space charge was frozen than in the lowest, tried 14 local disturbances on it (none of the last round lowered it by over 0.06 eV), and relaxed its atoms and period. It is one model, and a real interface has many structures. A barrier comes from a straight line through the oxide's inner potentials, extended towards the metal, though in a glass they can bend. ", "method": "Plane-wave PAW DFT, with waves that fade out about a cutoff of 510 eV and end at 561, a shifted 2×2×1 k-mesh and 0.2 eV of Gaussian smearing, extrapolated to none. The meta-GGA r²SCAN and the screened hybrid HSE06 each relaxed all the atoms, and the meta-GGA LAK is a single point on r²SCAN's structures. Each functional's last run had a search for lower electronic states, and a free spin unless a note says otherwise. A hybrid gives the oxide the widest gap of these, and is the least suited to the metal. The learned potential PET-MAD relaxed 18 starts at this site. r²SCAN relaxed 4 of the resulting forms and the unrelaxed site, and then the lowest with its ions moved as for a higher and a lower charge. HSE06 began from r²SCAN's lowest, from any near rival of another charge, from the unrelaxed site, and with those moves if a level lay near the Fermi level. Before r²SCAN's lowest form was chosen, another learned potential relaxed 64 distortions of the best so far, which gave no new form to try. The lattice is the clean stack's. Every formation energy includes r²SCAN's step to a 4×4×1 mesh, which is −0.00 eV. The oxide's band edges are its bulk's in the same functional, lined up by the potential at its inner atoms. A glass's lie in the tails of its bands. The cell is neutral, so any charge on the defect comes from the electrodes, whose Fermi level sets it. Every value is for this cell's 8.6 × 10¹³ defects per cm², with no correction to a lone defect. Inside the oxide that density favours smaller charges, lowers a positive defect's levels and raises a negative one's. No value has vibrations or temperature.", "known_errors": "Against 10 measured barriers for electrons, in stacks with stoichiometric interfaces, HSE06 was 1.34 eV off on average (42% of their size), mostly too low. That failed our check, as it did no better between like cases than predicting no change. Against 8 measured barriers for electrons, in stacks with oxidised interfaces, HSE06 was 0.80 eV off on average (25% of their size), mostly too low. That failed our check, as it did no better between like cases than predicting no change. A defect's shift of the barrier had the measured sign in 9 of 9 cases in HSE06, as a median over sites, though 7 of those medians were under 0.1 eV. No formation energy or size of a shift was checked. Where this model's barriers differ from a real gate's, a defect inside the oxide can take another charge there, and its energy differs by about its charge times that. In r²SCAN, doubling the cell's area (at one k-point) lowered the formation energies of charged defects inside the oxide by 0.07 to 0.21 eV in HfO₂ (four cases, averaging 3.5% of their mean size) and by 0.4 to 0.5 eV in SiO₂ (three, 23%). It moved two in amorphous Al₂O₃ by −0.1 and +0.7 eV, the second of which had rebuilt the small cell's glass, and two at an interface by up to 0.06 eV. A harder search, from other random starts, agreed within 0.02 eV in 22 of 23 sampled cases, and lowered one O vacancy in a glass by 1.4 eV (23%). Both used only PET-MAD. Further starts from another learned potential lowered 5 of 50 cases by over 0.1 eV, by a median of 0.4 eV (19%) and up to 4.8, and the method says whether this case had those. No search annealed, so a lower form can still be missed, above all in a glass.", "conventions": "A formation energy exchanges atoms with O₂ molecules. Edges and peaks count from the Fermi level, and the near atoms' places from the defect, with z rising through the oxide from interface 1 to 2. The barrier runs from the Fermi level to the oxide's conduction edge, and HSE06's is for its own relaxed stack. The bands' shift fades towards a far electrode because the two are shorted. A peak is one in the density of Kohn–Sham states on the oxide's atoms near the defect, between −5 and +2.8 eV, and isn't a charge transition level. An orbital of both spins that lay wholly on those atoms would count as two states. The defect's charge state counts from the clean site, and is inferred from the count of electrons, the spin and the electrode's gain of Bader electrons, where those agree. Other charge states are given if they were found within 0.7 eV in r²SCAN, or 0.35 in HSE06. The electrode's gain is a tenth to four fifths of the charge, since the oxide's polarisation offsets part of it, and its outer layer can take part. The energy of moving this site's O atom elsewhere is the vacancy's formation energy plus that of the O in its new place, in a separate cell with r²SCAN's structure, so the two don't interact. A negative scavenging energy means that the electrode's interior would take it. An O that is added at the interface often takes another's site and pushes that one along it or into the oxide, so its energy depends on this model's structure.", "the_site_in_the_clean_stack_in_r²SCAN": [{"atom": "O241", "bonds_angstrom": ["Al 1.76", "Al 1.85", "Al 1.89"], "bader_charge": -1.72}], "formation_energy_eV": {"HSE06": 6.39, "LAK": 6.63, "r²SCAN": 6.68}, "inferred_charge_state": {"HSE06": "0", "LAK": "0", "r²SCAN": "0"}, "scavenging_energies_eV": {"on an inner site of the electrode's N, which is pushed towards the interface or into it": {"HSE06": 6.16, "LAK": 6.22, "r²SCAN": 6.31}, "in a vacancy of N that the electrode already has": {"HSE06": 2.37, "LAK": 2.14, "r²SCAN": 2.07}}, "moving_its_O_to_the_nearer_interface_eV": {"HSE06": 2.14, "LAK": 1.95, "r²SCAN": 2.28}, "agreement_of_the_functionals": {"formation_energy": "the same sign in all, with a spread of 0.29 eV, or 4% of its mean size"}, "relaxed_structure": {"HSE06": {"bonds_angstrom": {"Al146": {"O293": 1.81, "O149": 1.85, "O180": 1.9}, "Al272": {"O257": 1.82, "O249": 1.87, "O276": 1.87, "O266": 2.05}, "Al183": {"O208": 1.77, "O228": 1.83, "O299": 1.84, "O266": 1.91}}, "distances_across_the_vacancy_angstrom": {"Al272–Al183": {"now": 2.94, "clean": 2.85}, "Al146–Al183": {"now": 3.04, "clean": 3.14}, "Al146–Al272": {"now": 2.98, "clean": 3.41}}, "broken_bonds_angstrom": {"O149–Al197": 2.55}, "largest_move_of_a_host_atom_angstrom": {"within 5 Å": 0.42, "beyond": 0.08}, "near_atoms_angstrom": {"Al146": [0.87, 0.45], "Al272": [0.06, -1.44, -1.11], "Al183": [1.77, -0.23, 0.95], "O266": [1.11, -1.98, 0.56], "O149": [-1.46, 1.76, -1.11], "O299": [1.98, 1.55], "O180": [-0.56, 1.23, 2.25], "O257": [1.79, -1.41, -1.66], "O276": [-0.53, -0.64, -2.7], "O293": [-2.81, 0.72, 0.64], "O208": [1.46, -0.31, 2.69], "Al219": [-0.41, -0.61, 3.04], "Al182": [1.89, 2.28, -1.1], "Al255": [-1.27, 1.07, -2.87], "O284": [1.73, 1.38, -2.59], "O228": [3.43, -0.82, 0.42], "O249": [-0.45, -3.14, -1.7]}}, "r²SCAN": {"bonds_angstrom": {"Al146": {"O293": 1.81, "O149": 1.84, "O180": 1.88}, "Al272": {"O257": 1.82, "O249": 1.87, "O276": 1.87, "O266": 2.02}, "Al183": {"O208": 1.77, "O228": 1.84, "O299": 1.84, "O266": 1.91}}, "distances_across_the_vacancy_angstrom": {"Al272–Al183": {"now": 2.9, "clean": 2.84}, "Al146–Al183": {"now": 3.02, "clean": 3.14}, "Al146–Al272": {"now": 2.98, "clean": 3.42}}, "broken_bonds_angstrom": {"O149–Al197": 2.55}, "largest_move_of_a_host_atom_angstrom": {"within 5 Å": 0.42, "beyond": 0.08}}}, "electrons": {"HSE06": {"oxide_edges_nearest_the_defect_in_the_clean_stack_eV": {"valence": -4.65}, "those_edges_as_the_layer_of_defects_shifts_them_eV": {"valence": -4.69}, "peaks_that_it_adds_in_that_gap": [{"eV": -3.0, "state": "filled", "states_on_the_near_atoms": 1.8, "mostly_on": ["Al146", "Al272"]}], "bader_electrons_gained_by_the_electrode": -0.01, "bader_charges": {"Al146": 1.35, "Al272": 2.33, "Al183": 2.52}, "their_changes_from_the_clean_stack": {"Al146": -1.22, "Al272": -0.25, "Al183": -0.07}, "spin_on_the_near_atoms_muB": 0.0, "shift_of_the_oxide's_bands_eV_by_distance_from_that_interface": {"4 Å": 0.0, "6 Å": -0.01, "9 Å": -0.05, "12 Å": -0.04, "14 Å": 0.0}}, "LAK": {"oxide_edges_nearest_the_defect_in_the_clean_stack_eV": {"valence": -3.97}, "those_edges_as_the_layer_of_defects_shifts_them_eV": {"valence": -4.0, "conduction": 0.48}, "peaks_that_it_adds_in_that_gap": [{"eV": -2.81, "state": "filled", "states_on_the_near_atoms": 1.8, "mostly_on": ["Al146", "Al272", "O266"]}], "bader_electrons_gained_by_the_electrode": 0.0, "bader_charges": {"Al146": 1.27, "Al272": 2.38, "Al183": 2.54}, "their_changes_from_the_clean_stack": {"Al146": -1.31, "Al272": -0.22, "Al183": -0.06}, "spin_on_the_near_atoms_muB": 0.0, "shift_of_the_oxide's_bands_eV_by_distance_from_that_interface": {"4 Å": 0.01, "6 Å": 0.0, "9 Å": -0.03, "12 Å": -0.02, "14 Å": 0.0}}, "r²SCAN": {"oxide_edges_nearest_the_defect_in_the_clean_stack_eV": {"valence": -3.83}, "those_edges_as_the_layer_of_defects_shifts_them_eV": {"valence": -3.86}, "peaks_that_it_adds_in_that_gap": [{"eV": -2.6, "state": "filled", "states_on_the_near_atoms": 1.8, "mostly_on": ["Al146", "Al272", "O266"]}], "bader_electrons_gained_by_the_electrode": 0.0, "bader_charges": {"Al146": 1.33, "Al272": 2.35, "Al183": 2.52}, "their_changes_from_the_clean_stack": {"Al146": -1.25, "Al272": -0.24, "Al183": -0.07}, "spin_on_the_near_atoms_muB": 0.0, "shift_of_the_oxide's_bands_eV_by_distance_from_that_interface": {"4 Å": 0.01, "6 Å": 0.01, "9 Å": -0.03, "12 Å": -0.02, "14 Å": 0.0}}}, "run_times": ["search of the defect's forms with the learned potential PET-MAD, 5 runs (299 to 301 atoms): 156 to 663 s each on 16 vCPUs (AMD EPYC).", "relaxation with r²SCAN, 20 runs (299 to 301 atoms): 76 to 1,864 s each on 16 vCPUs (AMD EPYC, Intel Xeon).", "single point with r²SCAN, 10 runs (299 to 301 atoms): 273 to 1,463 s each on 16 vCPUs (AMD EPYC, Intel Xeon).", "relaxations with a learned potential, and not DFT, 5 runs (299 to 301 atoms): 8 to 16 s each on one shared H100.", "single point with HSE06, 6 runs (299 to 301 atoms): 177 to 377 s each on one H200.", "relaxation with HSE06, 3 runs (299 to 300 atoms): 29 to 41 s each on one H200.", "single point with LAK, 5 runs (299 to 301 atoms): 715 to 2,322 s each on 16 vCPUs (AMD EPYC, Intel Xeon).", "survey of an interstitial's places with the learned potential PET-MAD, 2 runs (301 atoms): 205 to 239 s each on 16 vCPUs (AMD EPYC).", "single point with PBEsol, 4 runs (299 to 301 atoms): 400 to 991 s each on 16 vCPUs (AMD EPYC, Intel Xeon).", "relaxation with r²SCAN, 2 runs (300 to 301 atoms): 26 to 28 s each on one H100.", "single point with r²SCAN, 2 runs (301 atoms): 18 to 41 s each on one H100.", "single point with HSE06 (301 atoms): 281 s on one H100.", "single point with LAK (301 atoms): 48 s on one H100.", "single point with PBEsol (301 atoms): 41 s on one H100."]}